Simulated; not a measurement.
{"title": "A matched pair for the selective deposition of HfO₂: Hf(NMe₂)₄, with AcOH as the inhibitor, on TiN(100) and on HfO₂", "precursor": "Hf(NMe₂)₄ [tetrakis(dimethylamido)hafnium]", "inhibitor": "AcOH [acetic acid]", "co-reactant": "H₂O [water]", "series": ["Selective deposition: Hf(NMe₂)₄ [tetrakis(dimethylamido)hafnium], after AcOH [acetic acid], on two surfaces. The first is each member in turn, and the second is amorphous HfO₂ with 6.7 OH per nm²", "Selective deposition: Hf(NMe₂)₄ [tetrakis(dimethylamido)hafnium], after each inhibitor, on two surfaces. The first is bare TiN(100), and the second is amorphous HfO₂ with 6.7 OH per nm²"], "method": "Plane-wave PAW DFT, on periodic slabs. Learned potentials quenched any glass and proposed the poses and paths, and r²SCAN+rVV10 refined the lowest, so it gives the structures, bond lengths and charges. The other functionals' energies are single points on those structures, with hybrids only where the slab has a gap. A lower pose or path may exist, and only a few sorts of first reaction were searched. On a layer those were up to three sorts at what is left of the surface, and one attack on the inhibitor.", "known_errors": "Such calculations failed our test of whether they predict a measured selectivity. A kinetic rule, which we fixed beforehand, turned their energies into a call of growth on one surface, on the other, or with no selectivity. It was right for 22 of 50 published cases (44%), where always saying “no selectivity” is right for 25. Of the 25 selective cases it got 6 and had 3 backwards, and it called 9 of the other 25 selective. Where all the functionals agreed it was right for 19 of 38. On 24 further cases it got 11, as does that same guess. This tests the slabs, the energies and that rule together, and says nothing of any one energy's accuracy. The simpler comparisons of rates that are given here weren't tested themselves, and neither they nor the methods' agreement should be read as a forecast of whether or where a film grows. Each surface is one small, ideal patch, which is taken to stay as it is. A rate is that of the most reactive site that was found, however scarce, so a face with few such sites can seem as reactive as one with many. Steps, grain boundaries, dirt, later reactions, the precursor's decomposition in the gas and the growth of nuclei are left out, so a ratio of first steps' rates isn't a film's selectivity. This method's transition states missed our check against measurements: r²SCAN+rVV10 put 18 of 19, mostly of small molecules on silicon and metals, lower against the gas than experiments do, and was off by 0.38 eV on average (76% of their mean size, or 3.7 decades in a rate at 250 °C), and rev-vdW-DF2 by 0.30 eV (59%). A second check judged r²SCAN+rVV10's mean errors by pass marks that we fixed beforehand. Its measurements are mostly of small molecules, and its desorptions mostly of weakly bound ones, near 200 K. The 55 free-energy barriers to desorption from metals were 22% off, mostly too high, which passes, but is no better than guessing one value for all (rev-vdW-DF2 was 30% off, mostly too low, and misses). Without Au and Ag r²SCAN+rVV10's error is 32%, which would miss. The 31 on bare oxides and graphite were 18% off, which passes (rev-vdW-DF2 was 29% off, and misses). The 20 prefactors of desorption were 1.5 decades off, mostly too high, which only just passes, but is no better than guessing one value for all. The 16 free-energy barriers to a first reaction on metals were 26% off, mostly too low, which misses (rev-vdW-DF2 was 26% off, mostly too low, and misses). The 14 free-energy barriers to a layer's decomposition on metals were 51% off, mostly too high, which misses, and is no better than guessing one value for all (rev-vdW-DF2 was 50% off, and misses). The worst was four times too high, in a perfect layer that left its fragments no free site, and 3 more layers gave no value. The 10 chances that a precursor reacts at a collision were 4.2 decades off, too high in 8, which misses, and is no better than guessing one value for all (rev-vdW-DF2 was 4.0 decades off, too high in 8, and misses). About half of those references are our estimates from the dose that saturates a face, whereas the calculation is for its best site. The 12 chances that H₂ or CH₄ reacts at a collision with a metal were 1.6 decades off, too high in 12, which passes (rev-vdW-DF2 was 1.0 decades off, too high in 10, and passes). The 43 full layers' densities were 27% off, which misses. On metals the outcome was right for 42 of 43 molecules that react on heating, and 18 of 27 that leave whole, which misses. Another 5 of its slowest cases hadn't ended. No rate was checked for a precursor of Mo, Ru or Hf, on a native oxide, or for any precursor on a layer. ", "definitions": "Energies are electronic ones, in eV, with no zero-point term. A binding energy, a top and a reaction energy count from the surface and the molecule apart, and are negative where they lie lower. A reaction's top is its highest saddle, or what stands in for one, and its products may lie higher still. Its barrier is that top above the whole molecule's bound state, as it's given. No barrier was searched between that state and the gas or a path's start, so the desorption barrier is taken as the binding's size. A reaction's values are those of the site where its path was followed, and its product may lie lower at another. A table of the fastest reaction's rates takes each method's own fastest at each temperature. But on a layer each reaction's way in from the gas was followed too, and gives the top where it's the harder step. A layer's loss counts from the intact layer, with any co-reactant apart. It's that of one of the better-held molecules, so a weaker one may go sooner, and the last ones later. A method that has no value for it is given r²SCAN+rVV10's in the fates. Those and the uptakes are a freshly dosed layer's, before any co-reactant. A star marks what is bound to the surface, and ·H a molecule or ligand that has taken up a hydrogen.", "rates": {"about": "Rates are by transition-state theory, from each named method's energies on r²SCAN+rVV10's structures, with a value for each temperature. The spread is the range of the methods' logarithms. rev-vdW-DF2 and optB88-vdW are close kin, so their agreement shows little. Gases are ideal, with their translation, rigid rotation, symmetry number and spin. Calculated vibrations are r²SCAN+rVV10's harmonic ones, of the whole molecule and of the surface's light atoms that it engages. A small imaginary one counts as real, and any under 50 cm⁻¹ is raised to that. Estimated vibrations come from a rule of ours, which turns a gas's rigid motions into soft vibrations and is fitted to calculated ones, so their prefactors are only typical ones. On 919 calculated states, most of them outside that fit, it misses the free energy's thermal part by 12% on average (about 13-fold in a rate at 280 °C), and by far more with bulky ligands, so it's shifted to match a like calculated state where there is one. For a bulky precursor that is bonded or reacting on an insulator's layer, that shift instead comes from fits of ours to how tightly its structure is held, made on about 4,000 calculated states. With each face left out in turn, they miss those states' thermal part by 5% on average (about threefold in a rate at 250 °C). They're less sure in the most crowded states, and at a top that is no saddle. On a conductor's layer the same fits are used, and are less sure, since they were made on insulators. They're corrected there by half of their mean miss on the clean face, for that precursor or else for others. Every site is taken to cover 0.2 nm², to match the calculated one, to ignore its neighbours and to trap each molecule that strikes it while it's empty. Desorption follows from that by detailed balance. “At once” marks a constant over kT/h, about 10¹³ s⁻¹, where this theory fails and no spread is given. A reaction's rate is how fast an unreacted site is converted for good, if that were its only reaction. A product can fall back until its by-product leaves, or until a further step uses it up, which is assumed to take a second. Only the time that a site spends unreacted is counted, so a rate can exceed that step's. A reaction with no barrier, whose product lies below the bound molecule, is taken straight from the gas, with no wait as that molecule, so its rate is an upper limit. A layer's group that leaves as a molecule counts as lost only once it's in the gas. An H atom that splits off an arriving molecule on a metal is assumed not to return. The rate includes the wait for a molecule, so it can't exceed the collisions, and methods that all reach that limit may still differ on the barrier. Tunnelling, other conformers and a weakly bound molecule's free gliding are left out, so the spread isn't the whole error. These are single steps on an ideal face, and not rates of growth.", "celsius": [150, 250, 350], "pressures_Pa": {"precursor": 10, "inhibitor": 100, "co-reactant": 100}}, "surfaces": {"TiN(100)": {"is": "bare TiN(100)", "work_function_eV": {"r²SCAN+rVV10": 2.79}}, "HfO₂": {"is": "amorphous HfO₂ with 6.7 OH per nm²", "note": "This is one patch of 1.2 nm² of one glass, whose sites differ from each other and from other patches'.", "slab's_band_edges_from_the_vacuum_eV": {"r²SCAN+rVV10": {"highest_filled": -5.69, "lowest_empty": -1.4}, "HSE06-D3(BJ)": {"highest_filled": -6.39, "lowest_empty": -1.07}}}}, "precursor_on_the_clean_surfaces": {"TiN(100)": {"whole_molecule": {"held_by": "1 bond between its Hf and the face's N and 3 bonds between its N and the face's Ti", "shortest_distances_Å": {"its Hf to the face's N": 2.29, "its N to the face's Ti": 2.28}, "its_most_stretched_bond": "Hf–N, by 8%", "bader_charge_of_the_bound_molecule_e": -0.21, "binding_energy_eV": {"r²SCAN+rVV10": -3.03, "rev-vdW-DF2": -2.52, "optB88-vdW": -2.81, "spread": "0.51 eV (17%)"}, "vibrations": "calculated", "desorption": {"log10_rate_constant_per_second": {"r²SCAN+rVV10": [-11.3, -4.6, -0.1], "rev-vdW-DF2": [-5.1, 0.4, 4.1], "optB88-vdW": [-8.6, -2.5, 1.7], "spread": [6.2, 5.0, 4.2]}}}, "fastest_reaction_by_r²SCAN+rVV10_at_250_C": {"equation": "Hf(NMe₂)₄ → C₈H₂₃HfN₄* + H*, by C–H scission, on the face's metal atoms", "doubts": ["Some of these results are doubtful; see the notes after them."], "sort": "scission of one of its C–H bonds on the face's metal atoms", "lengths_at_its_top_Å": {"C–H, parting": 1.55}, "bader_charge_of_the_gas's_atoms_at_its_end_e": -1.19, "reaction_energy_eV": {"r²SCAN+rVV10": -2.97, "rev-vdW-DF2": -2.24, "optB88-vdW": -2.57, "spread": "0.73 eV (25%)"}, "vibrations": "calculated", "notes_on_the_results": {"doubts": ["By r²SCAN+rVV10 at 250 °C its H could return within a second, so its rate holds only if that H is carried off.", "On its path the molecule comes near its periodic image, so the values include that contact."]}}, "other_reactions": [{"equation": "Hf(NMe₂)₄ → Hf(NMe₂)₃* + NMe₂*", "doubts": ["Some of these results are doubtful; see the notes after them."], "r²SCAN+rVV10": {"reaction_energy_eV": -2.35}, "notes_on_the_results": {"doubts": ["At 250 °C its product mostly falls back.", "On its path the molecule comes near its periodic image, so the values include that contact."]}}, {"equation": "Hf(NMe₂)₄ → C₈H₂₃HfN₄* + H*, by C–H scission, with the H going to the face's N", "doubts": ["Some of these results are doubtful; see the notes after them."], "r²SCAN+rVV10": {"reaction_energy_eV": -1.96}, "notes_on_the_results": {"doubts": ["At 250 °C its product mostly falls back.", "On its path the molecule comes near its periodic image, so the values include that contact."]}}]}, "HfO₂": {"doubts": ["Some of these results are doubtful; see the notes after them."], "whole_molecule": {"held_by": "1 bond between its Hf and the face's O, 1 bond between its N and the face's Hf and 1 hydrogen bond between its N and the face's H", "shortest_distances_Å": {"its Hf to the face's O": 2.13, "its N to the face's Hf": 2.33, "its N to the face's H": 1.88}, "its_most_stretched_bond": "Hf–N, by 11%", "bader_charge_of_the_bound_molecule_e": 0.07, "binding_energy_eV": {"r²SCAN+rVV10": -2.19, "rev-vdW-DF2": -1.83, "optB88-vdW": -2.14, "HSE06-D3(BJ)": -2.18, "ωB97M-V": -2.24, "spread": "0.41 eV (19%)"}, "vibrations": "calculated", "desorption": {"log10_rate_constant_per_second": {"r²SCAN+rVV10": [-2.5, 2.2, 5.5], "rev-vdW-DF2": [1.7, 5.7, 8.3], "optB88-vdW": [-1.9, 2.7, 5.9], "HSE06-D3(BJ)": [-2.4, 2.3, 5.5], "ωB97M-V": [-3.2, 1.7, 5.0], "spread": [4.9, 4.0]}}}, "fastest_reaction_by_r²SCAN+rVV10_at_250_C": {"equation": "O–H* + Hf(NMe₂)₄ → O–Hf(NMe₂)₃* + HNMe₂", "doubts": ["Some of these results are doubtful; see the notes after them."], "sort": "exchange of its NMe₂ with the face's O–H", "lengths_at_its_top_Å": {"O–H, parting": 1.1, "H–N, forming": 1.5, "Hf–O, forming": 2.56}, "desorption_barrier_of_the_by_product_eV": {"r²SCAN+rVV10": 1.08, "rev-vdW-DF2": 0.94, "optB88-vdW": 1.08, "HSE06-D3(BJ)": 0.92, "ωB97M-V": 1.17, "spread": "0.25 eV (23%)"}, "vibrations": "calculated and estimated", "notes_on_the_results": {"doubts": ["Another proposed path, which might be lower, came to nothing in DFT."]}}, "other_reactions": [{"equation": "Hf(NMe₂)₄ → HfC₈H₂₄N₄(H)*, with what it took from the face in brackets", "no_result": "DFT followed it, but its top, its product or its rate was unsound, so its values are left out. As calculated it wasn't clearly faster than those that are given, though it might be."}, {"equation": "Hf(NMe₂)₄ → Hf(NMe₂)₃* + NMe₂*", "no_result": "DFT followed it, but its top, its product or its rate was unsound, so its values are left out. As calculated it wasn't clearly faster than those that are given, though it might be."}], "notes_on_the_results": {"doubts": ["The face has rearranged under the bound molecule, in that 1 of its Hf–O bonds parted. The binding includes that, and no barrier to it was searched for."]}}}, "inhibitor_on_the_clean_surfaces": {"TiN(100)": {"doubts": ["Some of these results are doubtful; see the notes after them."], "whole_molecule": {"held_by": "1 bond between its O and the face's Ti and 1 hydrogen bond between its H and the face's N", "shortest_distances_Å": {"its O to the face's Ti": 2.17, "its H to the face's N": 1.56}, "its_most_stretched_bond": "O–H, by 9%", "bader_charge_of_the_bound_molecule_e": -0.11, "binding_energy_eV": {"r²SCAN+rVV10": -1.21, "rev-vdW-DF2": -1.04, "optB88-vdW": -1.12, "spread": "0.17 eV (14%)"}, "vibrations": "calculated", "desorption": {"log10_prefactor_per_second_at_250_C": 17.2, "log10_rate_constant_per_second": {"r²SCAN+rVV10": [5.9, 7.7], "rev-vdW-DF2": [5.2, 7.5, 9.1], "optB88-vdW": [4.4, 6.8, 8.5]}}}, "fastest_reaction_by_r²SCAN+rVV10_at_250_C": {"equation": "AcOH → OAc* + H*, by O–H scission, with the H going to the face's N", "sort": "scission of its O–H bond at the face's N", "lengths_at_its_top_Å": {"O–H, parting": 1.17, "H–N, forming": 1.35}, "bader_charge_of_the_gas's_atoms_at_its_end_e": -0.4, "reaction_energy_eV": {"r²SCAN+rVV10": -1.87, "rev-vdW-DF2": -1.57, "optB88-vdW": -1.7, "spread": "0.30 eV (16%)"}, "vibrations": "calculated"}, "notes_on_the_results": {"doubts": ["The program warned of the electronic state or energy of the bound molecule (density in vacuum)."]}}, "HfO₂": {"whole_molecule": {"held_by": "1 bond between its O and the face's Hf and 1 hydrogen bond between its H and the face's O", "shortest_distances_Å": {"its O to the face's Hf": 2.34, "its H to the face's O": 1.51}, "its_most_stretched_bond": "O–H, by 7%", "bader_charge_of_the_bound_molecule_e": -0.03, "binding_energy_eV": {"r²SCAN+rVV10": -1.33, "rev-vdW-DF2": -1.14, "optB88-vdW": -1.29, "HSE06-D3(BJ)": -1.31, "ωB97M-V": -1.31, "spread": "0.19 eV (14%)"}, "vibrations": "calculated", "desorption": {"log10_prefactor_per_second_at_250_C": 17.5, "log10_rate_constant_per_second": {"r²SCAN+rVV10": [2.5, 7.3], "rev-vdW-DF2": [4.8, 7.2, 8.9], "optB88-vdW": [3.0, 5.8, 7.7], "HSE06-D3(BJ)": [2.8, 5.6, 7.5], "ωB97M-V": [2.7, 5.6, 7.5]}}}, "fastest_reaction_by_r²SCAN+rVV10_at_250_C": {"equation": "OH* + AcOH → OAc* + H₂O", "sort": "condensation of its O–H with the face's O–H group", "lengths_at_its_top_Å": {"O–H, parting": 1.2, "H–O, forming": 1.23, "Hf–O, forming": 2.49}, "reaction_energy_with_the_by_product_in_the_gas_eV": {"r²SCAN+rVV10": -0.66, "rev-vdW-DF2": -0.55, "optB88-vdW": -0.63, "HSE06-D3(BJ)": -0.63, "ωB97M-V": -0.67, "spread": "0.12 eV (18%)"}, "desorption_barrier_of_the_by_product_eV": {"r²SCAN+rVV10": 0.53, "rev-vdW-DF2": 0.41, "optB88-vdW": 0.46, "HSE06-D3(BJ)": 0.51, "ωB97M-V": 0.46, "spread": "0.12 eV (23%)"}, "vibrations": "calculated and estimated", "log10_prefactor_per_second_at_250_C": 13.1}, "other_reactions": [{"equation": "AcOH → OAc* + H*, by O–H scission", "r²SCAN+rVV10": {"reaction_energy_eV": -1.57}, "notes_on_the_results": {"doubts": ["No barrier was found.", "At 250 °C its product mostly falls back."]}}]}}, "inhibitor_layers": {"TiN(100)": {"form": "a layer of C₂H₃O₂ from AcOH, held by O–Ti bonds (AcOH → C₂H₃O₂* + ½ H₂)", "molecules_in_the_cell": 10, "molecules_per_nm2": 5.6, "height_Å": 4.5, "bonds_to_the_face": {"O–Ti": {"for_each_molecule": 2.0, "mean_Å": 2.05}}, "share_of_the_face_hidden_from_above": 0.87, "widest_opening_from_above_Å": 1.7, "widest_opening_with_one_missing_Å": 4.1, "energy_of_adding_the_first_eV": {"r²SCAN+rVV10": -2.52, "rev-vdW-DF2": -2.22, "optB88-vdW": -2.38, "spread": "0.30 eV (12%)"}, "loss_by_heat": {"equation": "C₂H₃O₂* → C₂H₃O* + O*", "doubts": ["An acid's layer on a metal may also decompose by C–H scission, which wasn't searched, and so may go far sooner than this.", "Some of these results are doubtful; see the notes after them."], "reaction_energy_eV": {"r²SCAN+rVV10": 1.97, "rev-vdW-DF2": 2.08, "optB88-vdW": 1.93, "spread": "0.15 eV (8%)"}, "vibrations": "calculated and estimated", "log10_rate_of_crossing_its_top_per_molecule_per_second": {"r²SCAN+rVV10": [-13.0, -7.9, -4.5], "rev-vdW-DF2": [-13.8, -8.6, -5.1], "optB88-vdW": [-12.5, -7.6, -4.2], "spread": [1.3, 1.0, 0.9]}, "notes_on_the_results": {"doubts": ["By r²SCAN+rVV10 at 250 °C its product mostly falls back, so its rate of crossing is an upper limit on its decomposing by this path.", "In C₂H₃O₂* → C₂H₃O* + O* nothing was followed to the gas. Its products lie where the path ended, which may be far above their lowest places. So the molecule may decompose nearly as fast as it crosses that top."]}}, "loss_by_H₂O": {"equation": "C₂H₃O₂* + H₂O → AcOH + OH*", "doubts": ["Some of these results are doubtful; see the notes after them."], "note": "In r²SCAN+rVV10 its top is crossed far faster than this, and the rate is set by the escape of what leaves.", "reaction_energy_with_the_by_product_adsorbed_eV": {"r²SCAN+rVV10": 0.46, "rev-vdW-DF2": 0.58, "optB88-vdW": 0.5, "spread": "0.12 eV (26%)"}, "reaction_energy_with_the_by_product_in_the_gas_eV": {"r²SCAN+rVV10": 1.49, "rev-vdW-DF2": 1.41, "optB88-vdW": 1.52, "spread": "0.11 eV (7%)"}, "vibrations": "calculated", "log10_rate_per_molecule_per_second": {"r²SCAN+rVV10": [-10.3, -6.9, -4.7], "rev-vdW-DF2": [-9.4, -6.3, -4.3], "optB88-vdW": [-10.7, -7.3, -5.0], "spread": [1.3, 1.0, 0.7]}, "notes_on_the_results": {"doubts": ["A stretch of its way has no located saddle, and a higher one may lie there.", "Its saddle is very loose, or another motion's."]}}}, "HfO₂": {"height_Å": 2.2, "bonds_to_the_face": {"C–Hf": {"for_each_molecule": 0.2, "mean_Å": 2.74}, "O–Hf": {"for_each_molecule": 2.4, "mean_Å": 2.26}}, "share_of_the_face_hidden_from_above": 0.95, "widest_opening_with_one_missing_Å": 1.4, "energy_of_adding_the_first_eV": {"r²SCAN+rVV10": -0.66, "rev-vdW-DF2": -0.55, "optB88-vdW": -0.63, "HSE06-D3(BJ)": -0.63, "ωB97M-V": -0.67, "spread": "0.12 eV (18%)"}, "loss_by_H₂O": {"equation": "C₂H₃O₂* + H₂O → AcOH + OH*", "doubts": ["Where a top has no imaginary vibration, its softest one is taken as the reaction's.", "Some of these results are doubtful; see the notes after them."], "reaction_energy_with_the_by_product_in_the_gas_eV": {"r²SCAN+rVV10": 0.88, "rev-vdW-DF2": 0.72, "optB88-vdW": 0.86, "ωB97M-V": 0.97}, "vibrations": "calculated", "log10_rate_per_molecule_per_second": {"r²SCAN+rVV10": [-5.6, -4.2, -3.2], "rev-vdW-DF2": [-6.4, -4.9, -3.8], "optB88-vdW": [-5.7, -4.3], "HSE06-D3(BJ)": [-6.5, -5.0, -3.9], "ωB97M-V": [-6.0, -4.5, -3.5]}, "notes_on_the_results": {"doubts": ["Another proposed path, which might be lower, came to nothing in DFT.", "Its top has no imaginary vibration among the atoms that were moved, so it's very flat, or needs more of the face to move.", "The layer is crowded, in that its weakest molecule gains 0.8 eV less than a lone one in r²SCAN+rVV10. Any one molecule's loss can relieve that, so a fast loss may only thin the layer."]}}, "notes_on_the_results": {"doubts": ["At 200 °C, with the inhibitor at 100 Pa and what it gives off at 0.1 Pa, this layer's free energy is about 0.3 eV a cell above that of a layer of 7 molecules, by r²SCAN+rVV10 and a lone molecule's thermal terms. So it would fill only with more of the inhibitor, or less of that gas."]}}}, "precursor_on_a_full_layer": {"TiN(100)": {"cell": "1.78 nm², with 230 atoms in the slab and its layer, 2×2 k-points and a cutoff of 540 eV", "not_searched": ["The clean face's reaction Hf(NMe₂)₄ → C₈H₂₃HfN₄* + H*, by C–H scission, with the H going to the face's N wasn't searched here.", "The clean face's reaction Hf(NMe₂)₄ → Hf(NMe₂)₃* + NMe₂* wasn't searched here."], "whole_molecule": {"held_by": "no bond or hydrogen bond, going by distances", "shortest_distances_Å": {"its N to an inhibitor's H": 2.61}, "height_of_its_Hf_above_the_undisturbed_layer's_highest_heavy_atom_Å": 3.4, "bader_charge_of_the_bound_molecule_e": 0.02, "binding_energy_eV": {"r²SCAN+rVV10": -0.57, "rev-vdW-DF2": -0.42, "optB88-vdW": -0.72, "spread": "0.30 eV (53%)"}, "vibrations": "estimated", "desorption": {"log10_rate_constant_per_second": {"r²SCAN+rVV10": ["at once", "at once", "at once"], "rev-vdW-DF2": ["at once", "at once", "at once"], "optB88-vdW": [11.9, "at once", "at once"]}}}}, "HfO₂": {"whole_molecule": {"held_by": "bonding of its Hf to an inhibitor's O", "shortest_distances_Å": {"its Hf to an inhibitor's O": 2.33}, "height_of_its_Hf_above_the_undisturbed_layer's_highest_heavy_atom_Å": 1.8, "bader_charge_of_the_bound_molecule_e": 0.0, "binding_energy_eV": {"r²SCAN+rVV10": -1.04, "rev-vdW-DF2": -0.87, "optB88-vdW": -1.19, "HSE06-D3(BJ)": -1.01, "ωB97M-V": -1.14, "spread": "0.32 eV (31%)"}, "vibrations": "estimated", "desorption": {"log10_prefactor_per_second_at_250_C": 20.9, "log10_rate_constant_per_second": {"r²SCAN+rVV10": [9.7, 11.8, "at once"], "rev-vdW-DF2": [11.7, "at once", "at once"], "optB88-vdW": [7.9, 10.4, 12.1], "HSE06-D3(BJ)": [10.1, 12.2, "at once"], "ωB97M-V": [8.6, 10.9, 12.5], "spread": [3.8, null, null]}}}, "reactions": "The layer leaves no site for exchange of its NMe₂ with the face's O–H. The layer leaves no site for a reaction in which the face's O–H bond parts. The clean face's reaction Hf(NMe₂)₄ → Hf(NMe₂)₃* + NMe₂* wasn't searched here. The products of an attack at the O that anchors the inhibitor, with a ligand going to the face's Hf didn't keep their bonds as DFT relaxed them."}}, "precursor_on_a_layer_with_one_molecule_missing": {"TiN(100)": {"cell": "1.78 nm², with 223 atoms in the slab and its layer, 2×2 k-points and a cutoff of 540 eV", "not_searched": ["The clean face's reaction Hf(NMe₂)₄ → C₈H₂₃HfN₄* + H*, by C–H scission, with the H going to the face's N wasn't searched here.", "The clean face's reaction Hf(NMe₂)₄ → Hf(NMe₂)₃* + NMe₂* wasn't searched here.", "The products of scission of one of its C–H bonds on the face's metal atoms didn't keep their bonds as DFT relaxed them."], "whole_molecule": {"held_by": "no bond or hydrogen bond, going by distances", "shortest_distances_Å": {"its H to the face's Ti": 2.43}, "height_of_its_Hf_above_the_undisturbed_layer's_highest_heavy_atom_Å": 1.5, "bader_charge_of_the_bound_molecule_e": 0.02, "binding_energy_eV": {"r²SCAN+rVV10": -1.22, "rev-vdW-DF2": -0.97, "optB88-vdW": -1.41, "spread": "0.44 eV (36%)"}, "vibrations": "estimated", "desorption": {"log10_prefactor_per_second_at_250_C": 19.1, "log10_rate_constant_per_second": {"r²SCAN+rVV10": [5.9, 8.5, 10.2], "rev-vdW-DF2": [8.9, 10.9, 12.2], "optB88-vdW": [3.7, 6.6, 8.6], "spread": [5.2, 4.3, 3.6]}}}, "fastest_reaction_by_r²SCAN+rVV10_at_250_C": {"equation": "[C₂H₃O₂]* + Hf(NMe₂)₄ → NMe₂* + [C₂H₃O₂]Hf(NMe₂)₃*, where the inhibitor's group is in square brackets", "doubts": ["Some of these results are doubtful; see the notes after them."], "sort": "an attack at the O that anchors the inhibitor, with a ligand going to the face's Ti", "lengths_at_its_top_Å": {"Hf–N, parting": 3.05, "Hf–O, forming": 2.26, "N–Ti, forming": 2.07}, "vibrations": "estimated", "log10_prefactor_per_second_at_250_C": 7.1, "notes_on_the_results": {"doubts": ["By r²SCAN+rVV10 at 250 °C its product mostly falls back, so its rate rests on the assumed further step, and would be higher if that is quicker."]}}}}, "comparison": {"about": "These are calculated steps on ideal slabs, and no forecast of whether or where a film grows, even where the methods agree. A rule that we built on such steps called 22 of 50 published cases of selective deposition rightly (44%), where always saying “no selectivity” gets 25. What follows comes from the same states as the rates above. The precursor's uptake is how often an empty site gains it for at least a second. Where the bound molecule stays that long, every collision is assumed to count, less any that a calculated saddle before that state turns back. Otherwise it's the collisions times the chance of its likeliest reaction that leaves its central atom there. It has a range where a product can fall back or carry that atom off, or where the whole molecule, if it ignored its neighbours, would fill most sites but leaves within a second, as the further step that uses that state up takes a second or no time. Where r²SCAN+rVV10 has a by-product leave within that second, its calculated exit is the further step, and gives no range. By our own criterion the inhibitor stays where a lone molecule takes the layer's form within 100 s at 100 Pa, and then can't return to the gas within a second. A form that loses an H to a metal, or an acidic one to a bare metallic nitride's N or a metal's adsorbed O (whose hop to the metal is assumed), stays instead unless it's over 0.2 eV uphill in free energy, with that H adsorbed or gone as H₂ at 0.1 Pa, and always where we lack the H's energy. The layer is then taken to be complete, unless heat removes one of its molecules, or takes one over the top of a scission on a metal (other than a β hydrogen's), within a second, which may only thin it, and the precursor then has no rate. Nor has it where a form that wouldn't last crosses such a top, or loses one of two fragments other than H, sooner than it returns to the gas. Otherwise, where no form stays the surface is taken to be clean, though a few molecules may still break there, and where only another form does, whose layer wasn't calculated, the precursor has no rate. A layer is full by our own cut-off on what a further molecule gains, and a missing molecule's site is as it was before the inhibitor came. Further bonds, cross-links and reactions of a molecule's leftover ligands are left out, and only a few sorts of loss were searched. A form that has given off a by-product is assumed not to return, though on a hydroxylated oxide it might, by taking a neighbouring OH's proton.", "the_inhibitor's_fate": {"TiN(100)": {"note": "These leave out a possible way of decomposing, which wasn't searched.", "r²SCAN+rVV10": ["stays", "stays", "stays"], "rev-vdW-DF2": ["stays", "stays", "stays"], "optB88-vdW": ["stays", "stays", "stays"]}, "HfO₂": {"note": "These leave out its decomposition, which has no calculated rate.", "r²SCAN+rVV10": ["stays but may not fill its layer", "stays but may not fill its layer", "stays but may not fill its layer"], "rev-vdW-DF2": ["stays but may not fill its layer", "stays but may not fill its layer", "stays but may not fill its layer"], "optB88-vdW": ["stays", "stays", "stays"], "HSE06-D3(BJ)": ["stays but may not fill its layer", "stays but may not fill its layer", "stays but may not fill its layer"], "ωB97M-V": ["stays but may not fill its layer", "stays but may not fill its layer", "stays"]}}, "log10_of_the_precursor's_uptake_on_TiN(100)_over_that_on_HfO₂": {"without the inhibitor": {"r²SCAN+rVV10": [0.0, 0.0, 0.0], "rev-vdW-DF2": [0.0, 0.0, 0.1], "optB88-vdW": [0.0, 0.0, 0.0], "spread": [0.0, 0.0, 0.1]}}, "at_250_C": {"the inhibitor": "By r²SCAN+rVV10, on TiN(100) the inhibitor stays, and on HfO₂ it stays but may not fill its layer. On TiN(100) the layer's form lasts only if the H that it loses is carried off. On TiN(100) the layer may decompose far sooner than calculated, by a scission that wasn't searched. On HfO₂ the full layer's free energy is about 0.3 eV a cell above that of 7 of its 8 molecules, with its by-product at 0.1 Pa, so it may not fill. On HfO₂ no rate is given for the layer's loss by heat. The film's own surface is like HfO₂, so in this model further doses of the inhibitor would fare on the film as they do there.", "without the inhibitor": "By r²SCAN+rVV10, on TiN(100) the precursor binds by 3.0 eV and stays, and is assumed to be taken up at every collision, which is an upper limit, as any barrier on its way in is left out. On HfO₂ the precursor is taken up by reacting (O–H* + Hf(NMe₂)₄ → O–Hf(NMe₂)₃* + HNMe₂), at about 10^4 s⁻¹. Its calculated uptake is within tenfold on the two by all 3 methods. It's over 1 s⁻¹ on both by all 3 methods."}}, "run_times": {"about": "Measured hours of all the calculations that this pair draws on, most of which other records share. A card is a GPU.", "programs": ["dft", "dft", "PET-MAD-S 1.6.0", "dft-python", "simple-dftd3 1.7"], "r²SCAN+rVV10": {"core_hours": 1456.9}, "rev-vdW-DF2": {"core_hours": 132.47}, "optB88-vdW": {"core_hours": 179.39}, "HSE06-D3(BJ)": {"core_hours": 7.78, "card_hours": 0.3}, "ωB97M-V": {"core_hours": 29.81, "card_hours": 0.62}, "searches, and other runs": {"core_hours": 1047.13, "card_hours": 0.33}}}